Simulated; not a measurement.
{"formula": "La4Rh2Zn5", "space_group": "P2/m", "property": "optical response and colour of a metal", "method": {"name": "r²SCAN", "program": "dft", "known_error": "In our tests on 21 metals, its reflectance near 633 nm missed the measured one by 4 percentage points in the median, but by 19 to 28 in copper, TiN and AuAl₂, and in an earlier test by 38 in VN."}, "notes": ["The spectrum is that of independent particles, without local fields or spin–orbit coupling. The free electrons' damping isn't calculated, but taken as 0.1 eV. The transitions between bands are smeared by 0.1 eV, and their lifetimes, which would smooth peaks and dips, are left out.", "A reflectance is a flat surface's at normal incidence, and the colour is that of its mirror reflection in daylight. They and ε are means over polarisations. The film is free-standing and has that mean ε, and the sunlight is AM1.5G. The sphere is far smaller than the wavelength, and a value for a range is a mean over photon energy.", "r²SCAN misplaces the f levels of La, so the transitions from or to them are unreliable.", "The lowest plasmon is taken as the first energy at which ε₁ rises through zero with an ε₂ under 2, or under 5 if that zero is sharp. The strongest peak of energy loss can lie far higher. Over 8 eV ε₁ often grazes zero, so the plasmon can be many eV wide, and another zero could have counted. Its energy hasn't been tested against measurement."], "values": {"unscreened_plasma_energy_of_free_electrons_eV": 3.34, "least_unscreened_plasma_energy_over_polarisations_eV": 2.66, "polarisation_of_plasmon_and_onset": "in the direction in which the crystal conducts best", "lowest_plasmon_eV": 12.2, "interband_onset_eV": null, "reflectance_percent": {"450 nm": 50, "550 nm": 56, "633 nm": 60, "650 nm": 61}, "permittivity_at_633_nm": {"ε1": -7.1, "ε2": 16}, "interband_ε2": {"0.5 eV": 97, "0.75 eV": 62, "1 eV": 37, "1.25 eV": 28, "1.5 eV": 24, "2 eV": 16, "3 eV": 10, "5 eV": 6.9}, "plasmonic_quality_−ε1/ε2_at_633_nm": 0.43, "colour_CIELAB": {"L*": 80, "a*": 0, "b*": 5, "C*": 6}, "sunlight_absorbed_by_an_opaque_piece_percent": 37, "daylight_through_a_10_nm_film_percent": 29, "width_of_hyperbolic_range_eV": 0.0, "absorption_of_a_small_sphere_in_water_um2_per_um3": {"400 to 700 nm": 21, "700 to 1350 nm": 5.3}, "mean_interband_ε2_from_800_to_2500_nm": 45}, "structure": {"cell": {"a": 7.064, "b": 3.942, "c": 9.321, "beta": 94.37}, "sites": [["La", "2m", 0.2535, 0, 0.5542], ["La", "2m", 0.3275, 0, 0.1412], ["Rh", "2n", 0.4441, 0.5, 0.3431], ["Zn", "1b", 0, 0.5, 0], ["Zn", "2n", 0.0592, 0.5, 0.2967], ["Zn", "2n", 0.2821, 0.5, 0.8404]], "relaxed_in": "r²SCAN", "starting_structure": "a guess, made by putting other elements into a known structure and scaling its cell"}, "ground_state": {"method": "r²SCAN", "program": "dft", "energy_above_hull_meV_per_atom": 108, "magnetic_order": "none"}, "notes_on_the_results": {"notes": ["The free electrons' plasma energy is 3.34 eV (3.9 along b, 3.3 along a and 2.7 along c). The plasmon is given for light polarised in the direction in which the crystal conducts best. With the transitions between bands, the lowest plasmon lies at 12.20 eV, where that polarisation's ε₁ rises through zero and ε₂, with the free electrons' part, is 0.61.", "For light polarised in the direction in which the crystal conducts best, the ε₂ of the transitions between bands is already over 1 at 0.3 eV, the lowest energy that is looked at, so no onset is given. A clear window, in which it stays under 1 just above the plasmon, is looked for only where the plasmon lies under 5 eV.", "At 633 nm, depending on the polarisation, the reflectance runs from 57 to 65%, a contrast of 8 points.", "The absorption of a small sphere of it in water has no strong, clear peak between 0.5 and 5 eV, but rises to 78 μm² per μm³ by 5 eV. The sphere's plasmon needs ε₁ near −3.5 and a small ε₂.", "From 0.3 eV, the lowest energy that is looked at, to 0.37 eV, ε₁ is negative for one polarisation and positive for another. But to count as hyperbolic it has to be larger in size than ε₂ in both, and no such range is 0.05 eV wide. Within that stretch it comes nearest at 0.30 eV, where ε is −127 + 172i along b and 11 + 198i along c."]}, "run_times": {"this_property": ["r²SCAN single point with independent-particle optics (11 atoms, 240 k-points, 120-point k-mesh for the optics, 202 bands, k·p interpolation between the k-points): 55 s on 16 vCPUs (AMD EPYC)."]}}